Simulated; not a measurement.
{"formula": "La5Zn2Bi", "space_group": "I4/mcm", "property": "orbital make-up of the electronic states", "method": {"name": "r²SCAN, with Löwdin's projections of the states", "program": "our DFT code", "known_error": "In our tests on 61 crystals, our DFT code and VASP agreed within 0.05 eV on a centre and 1 point on a share nine times in ten, but another choice of orbitals often changes a share by 10 to 60% of itself, and typically moves a centre by 0.1 eV, or by 0.3 for an early metal's d and 0.7 for a metal's p."}, "notes": ["Our DFT code projects the states on free atoms' orbitals, made orthogonal by Löwdin's method, and our own script averages over energy, so counts and shares are approximate.", "The values leave out spin–orbit coupling."], "caution": "The crystal's structure or ground state is in some doubt; see the notes after the results.", "values": {"filled_shells": null, "shares_at_the_fermi_level_percent": null}, "structure": {"cell": {"a": 8.717, "c": 13.255}, "sites": [["La", "4c", 0, 0, 0], ["La", "16l", 0.153, 0.653, 0.1424], ["Zn", "8h", 0.3567, 0.8567, 0], ["Bi", "4a", 0, 0, 0.25]], "relaxed_in": "r²SCAN", "starting_structure": "a calculated one from the Alexandria database"}, "ground_state": {"method": "r²SCAN", "program": "our DFT code", "energy_above_hull_meV_per_atom": 20, "magnetic_order": "ferromagnetic"}, "notes_on_the_results": {"notes": ["A run for this analysis departs from the ground state's: a moment differs by 0.60 μB. So one of the two isn't converged, or they are in different states. For that reason its figures, which follow, don't count as the crystal's values. Filled states per atom, of the shells that this analysis covers, with their centre, and in brackets their mean energies around the 10% and the 90% mark: La 5d, 2.4 electrons at −1.29 eV (−3.91 to −0.22); La 4f, 0.1 electrons at −0.94 eV (−3.48 to −0.13); Zn 3d, 9.9 electrons at −7.06 eV (−7.13 to −7.02); Bi 6s, 1.6 electrons at −10.91 eV (−11.05 to −10.42); Bi 6p, 3.6 electrons at −2.54 eV (−3.07 to −1.29). Energies are from the Fermi level, and states are counted down to −12 eV, or −17 for La 5d, Zn 3d, Bi 6s and Bi 6p. A shell may have gaps between its marks, and a little weight in a distant band can pull either one far out. The d shell of La is wide enough to take in part of its neighbours' states, so its count can be too high. The f shell of La is empty in the free atom, so what is counted in it is mixed in from other states, and depends much on the projection.", "A run for this analysis departs from the ground state's: a moment differs by 0.60 μB. So one of the two isn't converged, or they are in different states. For that reason its figures, which follow, don't count as the crystal's values. States at the Fermi level, per eV and per atom of each element: La 5d 0.864, La 4f 0.097, Zn 3d 0.012, Bi 6s 0.017 and Bi 6p 0.129. So the states there are 72% La 5d, 8% La 4f, 2% Bi 6p and 18% in other orbitals. The d shell of La is wide enough to take in part of its neighbours' states, so its share can be too high. The f shell of La is empty in the free atom, so its share depends much on the projection. All the states, of both spins, per eV and atom: 0.755 at the Fermi level. Below it they average 0.999 over 0.3 eV and 0.962 over 1.5 eV, and above it 0.989 and 1.319. Within 1.5 eV of the Fermi level, and averaged over about 0.1 eV, that density is highest (2.58) at the upper end of that range. It is lowest (0.62) at −1.05 eV.", "The remaining notes are on the crystal's structure and ground state.", "DFT often gives a metal weak moments that the real one lacks, so this one's may not be real."]}, "run_times": {"this_property": ["Our DFT code, r²SCAN single point with density of states, 4 runs (16 atoms, 10×10×10 k-mesh for the density of states, spin-polarised): from 2.5 min (6×6×6 k-mesh) to 4.2 min (8×8×8 k-mesh) on 16 vCPUs (AMD EPYC), summing to 13 min."]}}